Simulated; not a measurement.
{"material": "amorphous Al₆₅Si₃₅ oxide", "nominal_atomic_percent": {"Al": 24.3, "O": 62.62, "Si": 13.08}, "how_its_cells_were_made": "The learned potential PET-MAD-S 1.6 cooled 6 melts of about 99 atoms (starting temperature 3600 to 4100 K) at 80 to 91 K/ps, with its pressure corrected to DFT's, to 45% of their starting temperature, and then to 300 K in a few ps. VASP, in r²SCAN+rVV10 without spin, then relaxed each glass's atoms and volume at 0 K. Springs kept the hot anions from pairing. So fast a quench leaves more disorder than a real glass has, and the composition may really crystallise or unmix.", "cell": "Number 2 of 6. One cell's values scatter about the glass's.", "atoms_in_the_cell": {"Al": 24, "O": 62, "Si": 13}, "structure": {"method": "A learned potential's quench, last relaxed in r²SCAN+rVV10 by our DFT code.", "cubic_cell_side_angstrom": 10.517, "positions_angstrom": {"Al": [[3.94, 5.79, 2.66], [7.52, 10.47, 4.57], [5.01, 8.71, 5.54], [6.42, 7.27, 0.34], [6.92, 4.9, 2.39], [9.36, 6.21, 9.74], [5.41, 9.43, 3.03], [7.16, 1.41, 1.67], [10.38, 0.55, 1.87], [9.42, 3.37, 1.17], [4.05, 8.3, 8.74], [1.67, 5.07, 4.1], [6.27, 1.07, 6.59], [2.29, 3.63, 6.29], [6.64, 8.87, 8.1], [6.01, 3.95, 0.08], [10.35, 4.88, 7.31], [1.16, 7.39, 8.69], [8.63, 0.32, 8.7], [5.31, 3.36, 7.89], [10.43, 9.81, 4.57], [6.28, 6.41, 4.68], [8.02, 3.09, 5.94], [1.54, 1.55, 4.64]], "O": [[8.84, 3.84, 4.67], [2.37, 5.41, 5.74], [0.31, 5.83, 8.73], [7.76, 6.06, 3.64], [10.28, 0.14, 8.27], [2.28, 8.54, 1.96], [3.51, 2.21, 1.02], [2.75, 1.89, 6.25], [8.68, 4.52, 2.23], [10.29, 7.83, 9.91], [4.79, 1.52, 7.71], [8.95, 1.72, 1.58], [2.83, 1.22, 3.5], [6.38, 2.91, 6.57], [1.29, 6.22, 1.04], [8.81, 9.38, 4.55], [6.74, 0.26, 2.97], [4.23, 10.44, 1.82], [3.82, 9.06, 4.1], [5.44, 5.31, 3.39], [5.78, 7.71, 9.29], [6.28, 5.54, 0.8], [0.54, 3.55, 1.53], [4.07, 4.41, 7.09], [4.69, 6.8, 5.69], [5.84, 8.74, 1.3], [9.59, 9.6, 1.34], [8.13, 6.09, 8.52], [4.96, 8.92, 7.3], [1.49, 0.64, 1.22], [2.79, 6.68, 3.67], [7.9, 1.37, 5.55], [0.1, 5.65, 3.67], [2.46, 7.93, 9.85], [8.91, 3.65, 7.44], [4.31, 9.79, 9.73], [1.51, 3.35, 4.67], [6.8, 3.75, 9.02], [7.12, 0.09, 7.81], [6.28, 0.73, 0.33], [6.09, 8.14, 4.13], [5.86, 10.35, 5.36], [2.33, 4.25, 10.35], [8.14, 9.38, 9.61], [9.53, 6.08, 6.32], [3.9, 6.65, 1.14], [1.02, 3.69, 7.37], [8.23, 7.25, 0.51], [0.76, 0.22, 5.86], [3.15, 6.91, 7.83], [1.12, 8.61, 4.31], [8.59, 1.9, 9.42], [7.6, 8.04, 6.91], [0.82, 8.42, 7.35], [6.57, 3.16, 1.57], [9.1, 4.3, 10.15], [6.97, 5.63, 6.12], [2.6, 2.0, 8.96], [4.6, 3.51, 9.63], [0.18, 0.77, 3.58], [2.5, 10.27, 7.74], [2.67, 4.55, 2.54]], "Si": [[2.46, 8.28, 3.57], [8.39, 3.39, 8.95], [3.65, 5.96, 6.62], [3.17, 2.91, 10.13], [5.18, 10.1, 0.48], [2.88, 0.99, 1.93], [0.9, 10.02, 7.34], [9.11, 8.64, 0.18], [3.19, 1.21, 7.67], [8.08, 6.5, 6.94], [1.65, 4.64, 1.23], [9.12, 5.12, 3.75], [2.46, 7.37, 0.85]]}}, "density": {"method": "The volume that VASP's r²SCAN+rVV10 gave after the learned potential's quench.", "known_error": "It was 4% from the measured density (root mean square) in 45 oxide glasses and dense films.", "g_per_cm3": 2.86}, "thermal_conductivity": {"method": "Calculated by the harmonic theory of Allen and Feldman, in r²SCAN+rVV10 without spin, by our plane-wave PAW DFT code. That relaxed the cell's atoms again at its volume, to 0.003 eV/Å, and found its force constants by perturbation theory, at 500 eV and Γ. They were interpolated to 4×4×4 wavevectors, with the long-ranged forces of the Born charges. A mode's diffusivity sums its couplings to the others by the heat flux, and we gave that sum's delta function a Gaussian's standard deviation of 1.6 meV, which is four spacings of the lower half of the modes. The modes have Bose–Einstein statistics, and the structure is frozen at every temperature. Anharmonicity, the long free paths of sound waves, any electrons' heat and a film's interfaces are left out.", "known_error": "It usually reads low, and it failed its check on films. For about 55 bulk oxide glasses at room temperature, it gave a median 0.8 of the measured value, and 0.65 to 1.1 for eight in ten. About a quarter of those were measured as diffusivities, which we multiplied by our own heat capacities. For 19 oxide and nitride films the median was 0.8 too, but that range was 0.5 to 1.6, and it predicted the changes between one laboratory's films no better than assuming none. In–Zn and In–Ga–Zn oxides read 0.45 to 0.75, and no oxide of Hf or Zr could be checked. Other temperatures are nearly unchecked, and the cold values can be much lower still, as Si₃N₄'s was at 100 K.", "at_300_k_w_per_m_k": 1.14, "along_x_y_and_z_at_300_k_w_per_m_k": [1.07, 1.16, 1.2], "by_temperature_w_per_m_k": {"100 K": 0.47, "150 K": 0.714, "200 K": 0.9, "250 K": 1.04, "300 K": 1.14, "400 K": 1.28, "500 K": 1.36, "600 K": 1.41}}, "dielectric_response": {"method": "Perturbation theory in r²SCAN+rVV10 by our DFT code, on a shifted 2×2×2 mesh, with the ions' part from the harmonic modes at Γ. One soft mode can dominate that part in a cell.", "known_error": "These weren't themselves checked against measurements. In 356 oxide cells both constants were a median 2% above those of a method in VASP, whose static constant erred by about 25% against measured oxides. That one was 1.6 to 1.8 times too high for five of nine films with much La or Zr, and only 0.4 to 0.6 of the four highest measured constants, those of Nb₂O₅, SrTa₂O₆, LaLuO₃ and a bismuth borate.", "electronic_dielectric_constant": 2.6, "static_dielectric_constant": 6.98, "mean_born_charges_e": {"Al": 2.77, "O": -1.73, "Si": 3.14}}, "run_times": ["r²SCAN+rVV10 relaxation, perturbation theory with a field and Allen–Feldman sums in our DFT code (99 atoms): 328 s on 16 vCPUs (AMD EPYC)."]}